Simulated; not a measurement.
{"formula": "Ca2Ni9Ga", "space_group": "Cmmm", "property": "magnetic ground state among collinear orders", "method": {"name": "r²SCAN", "program": "dft", "known_error": "On metals of V to Ni other than oxides and halides in our tests, it told rightly whether a magnet has a net moment or is an antiferromagnet in 82 of 96, made strong magnets' net moments 14% too large on average, and gave moments to 13 of 22 that have no magnetic order. Its competing phases and elements may have used any of our builds. Put on one zero, their energies agreed within 0.13 meV per atom in nine of ten, but about one magnetic run in fifty ended in another state."}, "notes": ["The moments are spins alone, and a site's is that within a sphere whose radius is about 0.4 of its atom's shortest bond.", "A label such as Ni1 counts that element's sites, in the structure's order.", "Moments that are too large can reverse the polarisation's sign, as they do in iron.", "In our tests r²SCAN made most magnetic metals' net moments too large, a few by over half. A weak moment can be several times too large, and even a large one may not be real."], "caution": "Some of these results are doubtful; see the notes after them.", "values": {"magnetic_order": "ferromagnetic", "kind_of_order_is_decided_in_this_method": false, "net_moment_μB_per_formula_unit": 3.23, "magnetisation_T": 0.23, "site_moments_μB": {"Ca": -0.03, "Ni1": 0.64, "Ni2": 0.59, "Ni3": 0.27, "Ni4": 0.38}, "spin_polarisation_at_fermi_level_percent": -54, "list_of_orders": [{"order": "parallel spins", "energy_meV_per_magnetic_atom": 0}, {"order": "spins opposed in all of the Ni4–Ni4 pairs at 3.95 Å (0.3 to 0.6 μB on only 7/9 of the Ni)", "energy_meV_per_magnetic_atom": 2.1}, {"order": "no moments", "energy_meV_per_magnetic_atom": 25}]}, "structure": {"cell": {"a": 4.897, "b": 8.52, "c": 7.842}, "sites": [["Ca", "4k", 0, 0, 0.2378], ["Ni", "2b", 0.5, 0, 0], ["Ni", "4e", 0.25, 0.25, 0], ["Ni", "4f", 0.25, 0.25, 0.5], ["Ni", "8n", 0, 0.3294, 0.2481], ["Ga", "2c", 0.5, 0, 0.5]], "relaxed_in": "r²SCAN", "starting_structure": "a calculated one, made by putting other elements into a structure from the Materials Project or the Crystallography Open Database and relaxing it with the learned potential PET-OMat"}, "ground_state": {"method": "r²SCAN", "program": "dft", "energy_above_hull_meV_per_atom": 7}, "notes_on_the_results": {"notes": ["By their coarse meshes of k-points, the list's energies can be several meV off.", "The polarisation is averaged over about 0.1 eV, and is negative since it favours the minority spin.", "The magnetic order is undecided, since the lowest states are too close to rank with confidence. One of them has opposed spins and no net moment, and the values are for another.", "This is the lowest state found from 11 collinear starts. The list's distances and energies, per magnetic atom, are from rougher runs with fewer k-points, on the structure relaxed from parallel spins. With the full k-points, and relaxed only where that promised a gain, the best other state lies 2.7 meV per magnetic atom higher. The atoms that count as magnetic here are 7/9 of the Ni."]}}